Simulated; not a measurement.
{"formula": "SrSb2", "space_group": "Cmm2", "property": "orbital make-up of the electronic states", "method": {"name": "r²SCAN+rVV10, with Löwdin's projections of the states", "program": "our DFT code", "known_error": "In our tests on 61 crystals, our DFT code and VASP agreed within 0.05 eV on a centre and 1 point on a share nine times in ten, but another choice of orbitals often changes a share by 10 to 60% of itself, and typically moves a centre by 0.1 eV, or by 0.3 for an early metal's d and 0.7 for a metal's p."}, "notes": ["Our DFT code projects the states on free atoms' orbitals, made orthogonal by Löwdin's method, and our own script averages over energy, so counts and shares are approximate.", "A shell's centre is the mean energy of the middle 80% of its filled states, over all its element's atoms, and its marks are the means around their 10% and 90% points. Its count includes its share of the bonds, so a formally empty shell has one too.", "Energies are from the Fermi level, and states are counted down to −17 eV. A shell may have gaps between its marks, so its centre is a mean and needn't be a level. Weight in a distant band can pull a mark far out, and the centre too.", "Densities of states are of both spins, and are converged to about 5%, except beside narrow peaks and in dips. Those at the Fermi level are averaged over about 0.1 eV, so beside a steep edge they take in its tail.", "The rest of the states lies in shells that aren't named, such as most elements' outer s, or in no orbital, as between the atoms. Most metals' empty p shells aren't projected on, so their neighbours' counts and shares take in part of that weight.", "The empty d shell of Sr is projected on for the shares, and not for the counts.", "The d shell of Sr is wide enough to take in part of the neighbours' states, so its weight at the Fermi level can be too high.", "These states are calculated without spin–orbit coupling, which would split Sb 5p."], "caution": "The crystal's structure or ground state is in some doubt; see the notes after the results.", "structure": {"cell": {"a": 4.3, "b": 18.25, "c": 4.843}, "sites": [["Sr", "4e", 0, 0.1429, 0], ["Sb", "2a", 0, 0, 0.4929], ["Sb", "2b", 0, 0.5, 0.0817], ["Sb", "4e", 0, 0.3041, 0.5009]], "relaxed_in": "r²SCAN+rVV10", "starting_structure": "a calculated one from the Alexandria database"}, "values": {"filled_shells": {"Sb 5s": {"electrons_per_atom": 1.8, "centre_eV": -9.39, "lower_mark_eV": -11.3, "upper_mark_eV": -5.5}, "Sb 5p": {"electrons_per_atom": 3.8, "centre_eV": -2.74, "lower_mark_eV": -5.7, "upper_mark_eV": -1.0}}, "states_at_the_fermi_level_per_eV_per_atom": 0.21, "mean_states_per_eV_per_atom_in_ranges_from_the_fermi_level": {"−1.5 to 0 eV": 0.39, "−0.3 to 0 eV": 0.19, "0 to 0.3 eV": 0.21, "0 to 1.5 eV": 0.45}, "shares_at_the_fermi_level_percent": {"Sb 5p": 66, "Sr 4d": 25, "Sb 5s": 4, "the rest": 4}, "states_at_the_fermi_level_per_eV_per_atom_of_its_element": {"Sr 4d": 0.16, "Sb 5s": 0.013, "Sb 5p": 0.21}}, "ground_state": {"method": "r²SCAN+rVV10", "program": "our DFT code", "energy_above_hull_meV_per_atom": 18, "magnetic_order": "none"}, "notes_on_the_results": {"notes": ["Within 1.5 eV of the Fermi level the density of states, per eV and atom and averaged over about 0.1 eV, is highest (0.68) at the lower end of that range. Within 1.5 eV of the Fermi level it is lowest (0.18) at −0.25 eV.", "The remaining notes are on the crystal's structure and ground state.", "The crystal lies 18 meV per atom above another structure of this formula, one from the Materials Project in space group P2_1/m."]}, "run_times": {"this_property": ["Our DFT code, r²SCAN+rVV10 single point with density of states, 2 runs (6 atoms, 648 k-points, 3,584-point k-mesh for the density of states): 1.7 to 1.8 min each on 16 vCPUs (Intel Xeon).", "Of these, the runs added for the analysis of the shells (methods run: r²SCAN+rVV10) used 28 vCPU-minutes.", "Of these, the runs added for the analysis of the Fermi level (methods run: r²SCAN+rVV10) used 27 vCPU-minutes.", "A calculation may also rest on runs that weren't added for it."]}}